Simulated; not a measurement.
{"formula": "MgCr2(PO4)2", "space_group": "P-1", "property": "band gap", "method": {"name": "HSE06, without phonons or spin–orbit coupling", "program": "dft", "known_error": "In our tests on 44 magnetic insulators of 3d metals, HSE06 missed the measured gap, mostly an edge of absorption, by 0.7 eV on average, and was usually too wide."}, "notes": ["Whether the gap is direct is judged in the zone of the magnetic cell, which is twice as large as the crystal's primitive cell and folds its bands.", "Excitations within a partly filled d shell can absorb light far below this gap.", "The remaining notes are on the crystal's structure and ground state.", "r²SCAN+U can choose the wrong magnetic order, or give one to a crystal that really has none.", "With a U, an order of the d orbitals can distort a crystal far more than it really does."], "values": {"band_gap_eV": 3.78, "gap_type": "indirect, but nearly direct", "least_direct_gap_eV": 3.79, "sizes_of_the_largest_moments_within_atomic_spheres_μB": {"Cr": 3.12}}, "structure": {"cell": {"a": 5.015, "b": 9.02, "c": 13.887, "alpha": 91.07, "beta": 97.38, "gamma": 104.66}, "sites": [["Mg", "2i", 0.163, 0.3273, 0.1209], ["Mg", "2i", 0.2533, 0.8354, 0.6168], ["Cr", "1a", 0, 0, 0], ["Cr", "1g", 0, 0.5, 0.5], ["Cr", "2i", 0.3576, 0.7292, 0.2328], ["Cr", "2i", 0.3662, 0.7339, 0.0289], ["Cr", "2i", 0.3957, 0.2311, 0.5348], ["P", "2i", 0.1333, 0.9284, 0.3886], ["P", "2i", 0.2345, 0.4284, 0.8844], ["P", "2i", 0.377, 0.4267, 0.356], ["P", "2i", 0.4218, 0.9296, 0.8556], ["O", "2i", 0.0641, 0.3845, 0.7872], ["O", "2i", 0.1057, 0.368, 0.4018], ["O", "2i", 0.1565, 0.3203, 0.9675], ["O", "2i", 0.1637, 0.8104, 0.4655], ["O", "2i", 0.1693, 0.0559, 0.6148], ["O", "2i", 0.2102, 0.8842, 0.2924], ["O", "2i", 0.2119, 0.5907, 0.9142], ["O", "2i", 0.2183, 0.8771, 0.935], ["O", "2i", 0.2839, 0.8523, 0.7601], ["O", "2i", 0.3113, 0.1181, 0.1033], ["O", "2i", 0.3366, 0.0876, 0.4191], ["O", "2i", 0.3431, 0.3524, 0.2565], ["O", "2i", 0.3934, 0.6171, 0.5698], ["O", "2i", 0.4498, 0.5702, 0.1228], ["O", "2i", 0.456, 0.6043, 0.3558], ["O", "2i", 0.4774, 0.1064, 0.8606]], "relaxed_in": "r²SCAN+U (U = 1 eV on Cr)", "starting_structure": "a calculated one from the Materials Project"}, "ground_state": {"method": "r²SCAN+U", "program": "dft", "energy_above_hull_meV_per_atom": 81, "band_gap_eV": 1.92, "magnetic_order": "antiferromagnetic"}, "notes_on_the_results": {"notes": ["The remaining notes are on the crystal's structure and ground state.", "The crystal's relaxation began in space group C2/c with 52 atoms in the primitive cell, and didn't keep that symmetry."]}, "run_times": {"this_property": ["HSE06 single point with band energies (104 atoms, 4 k-points, bands at 3 k-points, spin-polarised): 1.9 min on 32 vCPUs (AMD EPYC)."]}}